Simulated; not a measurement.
{"material": "Pb(111) on Ti-ended Ti₅Si₃(10−11) (Mn₅Si₃ structure)", "family": "metal films on silicides and a germanide", "design": {"metal": "Pb(111)", "substrate": "Ti5Si3(10-11):Ti"}, "interface": "Pb(111) on Ti-ended Ti₅Si₃(10−11) (Mn₅Si₃ structure)", "metal_structure": "fcc", "model": "A clean film on a clean face, at 0 K. It is strained to a common cell with at least six of its atoms to a layer, and never to a smaller one or a multiple of that, even where the two lattices match, so it usually meets the face at many different sites. The work of adhesion is the work to part them, or twice the metal's surface energy if that is less. The contact angle follows from it by the Young–Dupré equation.", "method": "r²SCAN+rVV10 with PAW at 450 eV, in the DFT code. The learned potential PET-MAD searched for the face's reconstruction and the film's placing, and DFT relaxed the lowest that it found, with the ceramic's lower half held and the film's outer layers rigid. There is no dipole correction. Each material's crystal and surface energy, and an insulator's band edges, were calculated once beforehand, and aren't among this design's timed runs.", "check_against_measurements": {"summary": "No measurement of wetting was found for these crystals, so the values are unchecked. On insulating oxides and halides, the same method's changes were 0.73 J/m² off, against 0.84 for predicting none.", "properties": {}}, "warnings": ["This face's ending names its highest atoms, or an ionic crystal's highest cation, which needn't make up its whole outer plane."], "work_of_adhesion_J_per_m2": 0.93, "work_to_part_J_per_m2": 1.99, "work_to_part_before_sides_relax_J_per_m2": 2.47, "work_to_part_by_PET_MAD_J_per_m2": 1.75, "given_back_as_sides_relax_J_per_m2": {"film": 0.36, "ceramic": 0.12}, "contact_angle_degrees": 0, "metal_surface_energy_J_per_m2": 0.47, "ceramic_surface_energy_mean_of_both_faces_J_per_m2": 2.6, "first_layer_above_highest_ceramic_atom_angstrom": 1.88, "first_layer_to_nearest_ceramic_atom": {"Pb–Ti": {"least_angstrom": 2.76, "mean_angstrom": 2.93, "film_atoms": 12, "film_atoms_near_the_least": 11, "near_means_within_angstrom": 0.35}, "Pb–Si": {"least_angstrom": 2.78, "mean_angstrom": 3.39, "film_atoms": 12, "film_atoms_near_the_least": 4, "near_means_within_angstrom": 0.35}}, "in_the_top_angstrom_of_a_cell_of_the_bare_face": "5 Ti and 2 Si", "area_angstrom2": 122.1, "film_principal_strains": [-0.0089, -0.0343], "angle_as_laid_between_film_shortest_in_plane_bond_and_face_shortest_repeat_degrees": 23.8, "k_mesh": [3, 2, 1], "crystals": ["Ti₅Si₃ is indexed in P63/mcm, with a = 7.432 Å, c = 5.100 Å, as DFT relaxed it. It started from the Crystallography Open Database's entry 1541130, which PET-MAD relaxed first."], "structure_relaxed_by_PET_MAD": {"cell_angstrom": [[9.014, 0.0, 0.0], [2.886, 13.542, 0.0], [0.0, 0.0, 33.249]], "elements": ["Ti", "Ti", "Ti", "Ti", "Si", "Si", "Ti", "Ti", "Ti", "Ti", "Si", "Si", "Ti", "Ti", "Si", "Si", "Ti", "Ti", "Ti", "Ti", "Si", "Si", "Ti", "Ti", "Ti", "Ti", "Si", "Si", "Ti", "Ti", "Si", "Si", "Ti", "Ti", "Ti", "Ti", "Si", "Si", "Ti", "Ti", "Ti", "Ti", "Si", "Si", "Ti", "Ti", "Si", "Si", "Ti", "Ti", "Ti", "Ti", "Si", "Si", "Ti", "Ti", "Ti", "Ti", "Si", "Si", "Ti", "Ti", "Si", "Si", "Ti", "Ti", "Ti", "Ti", "Si", "Si", "Ti", "Ti", "Ti", "Ti", "Si", "Si", "Ti", "Ti", "Si", "Si", "Ti", "Ti", "Ti", "Ti", "Si", "Si", "Ti", "Ti", "Ti", "Ti", "Si", "Si", "Ti", "Ti", "Si", "Si", "Pb", "Pb", "Pb", "Pb", "Pb", "Pb", "Pb", "Pb", "Pb", "Pb", "Pb", "Pb", "Pb", "Pb", "Pb", "Pb", "Pb", "Pb", "Pb", "Pb", "Pb", "Pb", "Pb", "Pb", "Pb", "Pb", "Pb", "Pb", "Pb", "Pb", "Pb", "Pb", "Pb", "Pb", "Pb", "Pb", "Pb", "Pb", "Pb", "Pb", "Pb", "Pb", "Pb", "Pb", "Pb", "Pb", "Pb", "Pb"], "positions_angstrom": [[2.448, 4.206, 16.625], [8.352, 10.962, 16.704], [7.015, 4.102, 16.42], [4.039, 10.923, 16.502], [2.093, 6.648, 16.121], [8.049, 13.424, 16.105], [4.715, 6.126, 16.366], [10.7, 12.934, 16.413], [9.273, 2.215, 15.86], [6.227, 8.901, 15.951], [7.232, 6.52, 15.759], [4.156, 13.325, 15.748], [3.273, 1.548, 15.735], [9.248, 8.317, 15.614], [4.642, 3.698, 15.336], [10.63, 10.495, 15.455], [9.246, 5.213, 14.85], [6.168, 12.003, 14.81], [6.314, 1.815, 14.828], [3.229, 8.597, 14.82], [1.892, 3.319, 14.254], [7.799, 10.084, 14.29], [3.307, 5.564, 14.156], [9.269, 12.309, 14.182], [6.26, 4.869, 13.789], [3.203, 11.638, 13.821], [8.321, 0.519, 13.975], [5.246, 7.302, 13.973], [1.871, 0.85, 13.503], [7.801, 7.612, 13.497], [4.432, 0.414, 13.489], [10.366, 7.172, 13.451], [8.549, 2.856, 12.887], [5.485, 9.632, 12.888], [4.081, 2.855, 12.813], [10.021, 9.638, 12.87], [8.237, 5.332, 12.266], [5.161, 12.102, 12.262], [1.802, 4.91, 12.159], [7.746, 11.683, 12.179], [6.364, 0.835, 11.861], [3.294, 7.614, 11.85], [4.376, 5.182, 11.808], [10.327, 11.949, 11.823], [0.342, 0.169, 11.528], [6.292, 6.941, 11.528], [1.734, 2.394, 11.415], [7.687, 9.169, 11.421], [6.35, 3.892, 10.842], [3.286, 10.663, 10.842], [3.375, 0.508, 10.842], [9.325, 7.279, 10.842], [7.968, 1.991, 10.234], [4.904, 8.762, 10.234], [9.348, 4.232, 10.189], [6.285, 11.002, 10.189], [3.402, 3.558, 9.853], [9.352, 10.329, 9.853], [2.257, 5.976, 9.799], [8.206, 12.747, 9.799], [4.862, 6.239, 9.484], [10.812, 13.01, 9.484], [7.458, 5.858, 9.426], [4.394, 12.629, 9.426], [5.66, 1.546, 8.8], [2.596, 8.317, 8.8], [1.192, 1.57, 8.846], [7.142, 8.34, 8.846], [5.288, 3.977, 8.15], [11.238, 10.748, 8.15], [7.89, 3.589, 8.166], [4.826, 10.36, 8.166], [9.349, 6.296, 7.784], [6.286, 13.067, 7.784], [1.511, 3.932, 7.892], [7.461, 10.703, 7.892], [3.402, 5.69, 7.456], [9.351, 12.46, 7.456], [7.916, 1.095, 7.441], [4.852, 7.866, 7.441], [3.416, 2.54, 6.953], [9.366, 9.311, 6.953], [6.493, 5.912, 6.923], [3.429, 12.683, 6.923], [5.025, 0.689, 6.247], [1.961, 7.46, 6.247], [6.462, 2.793, 6.05], [3.398, 9.564, 6.05], [0.644, 2.32, 6.084], [6.594, 9.091, 6.084], [8.46, 4.557, 5.814], [5.396, 11.328, 5.814], [1.957, 4.899, 5.5], [7.907, 11.67, 5.5], [4.622, 4.437, 5.65], [10.571, 11.208, 5.65], [8.765, 8.383, 18.42], [15.275, 6.57, 18.836], [11.873, 5.89, 19.132], [10.476, 11.002, 18.824], [15.27, 10.461, 18.705], [12.72, 8.574, 17.924], [10.487, 15.205, 18.26], [16.976, 13.263, 18.908], [13.042, 12.775, 18.823], [11.928, 18.23, 18.257], [16.797, 17.014, 18.373], [13.962, 15.645, 18.612], [11.131, 6.463, 22.124], [7.978, 5.172, 21.77], [13.774, 4.059, 21.684], [11.87, 9.771, 21.615], [8.643, 8.602, 21.611], [14.45, 7.469, 21.961], [12.602, 13.167, 21.99], [9.375, 12.005, 21.921], [15.108, 10.821, 21.829], [13.407, 16.484, 21.68], [10.189, 15.388, 21.426], [15.898, 14.288, 22.025], [13.13, 6.153, 24.889], [9.885, 5.024, 24.889], [6.64, 3.896, 24.889], [13.851, 9.538, 24.889], [10.606, 8.41, 24.889], [7.361, 7.281, 24.889], [14.573, 12.924, 24.889], [11.328, 11.795, 24.889], [8.083, 10.667, 24.889], [15.294, 16.309, 24.889], [12.049, 15.181, 24.889], [8.804, 14.052, 24.889], [9.284, 6.905, 27.749], [15.053, 5.777, 27.749], [11.808, 4.648, 27.749], [10.006, 10.291, 27.749], [15.774, 9.162, 27.749], [12.529, 8.034, 27.749], [10.727, 13.676, 27.749], [16.496, 12.548, 27.749], [13.251, 11.419, 27.749], [11.449, 17.062, 27.749], [17.217, 15.933, 27.749], [13.972, 14.805, 27.749]]}, "structure_relaxed_by_DFT": {"cell_angstrom": [[9.014, 0.0, 0.0], [2.886, 13.542, 0.0], [0.0, 0.0, 33.249]], "elements": ["Ti", "Ti", "Ti", "Ti", "Si", "Si", "Ti", "Ti", "Ti", "Ti", "Si", "Si", "Ti", "Ti", "Si", "Si", "Ti", "Ti", "Ti", "Ti", "Si", "Si", "Ti", "Ti", "Ti", "Ti", "Si", "Si", "Ti", "Ti", "Si", "Si", "Ti", "Ti", "Ti", "Ti", "Si", "Si", "Ti", "Ti", "Ti", "Ti", "Si", "Si", "Ti", "Ti", "Si", "Si", "Ti", "Ti", "Ti", "Ti", "Si", "Si", "Ti", "Ti", "Ti", "Ti", "Si", "Si", "Ti", "Ti", "Si", "Si", "Ti", "Ti", "Ti", "Ti", "Si", "Si", "Ti", "Ti", "Ti", "Ti", "Si", "Si", "Ti", "Ti", "Si", "Si", "Ti", "Ti", "Ti", "Ti", "Si", "Si", "Ti", "Ti", "Ti", "Ti", "Si", "Si", "Ti", "Ti", "Si", "Si", "Pb", "Pb", "Pb", "Pb", "Pb", "Pb", "Pb", "Pb", "Pb", "Pb", "Pb", "Pb", "Pb", "Pb", "Pb", "Pb", "Pb", "Pb", "Pb", "Pb", "Pb", "Pb", "Pb", "Pb", "Pb", "Pb", "Pb", "Pb", "Pb", "Pb", "Pb", "Pb", "Pb", "Pb", "Pb", "Pb", "Pb", "Pb", "Pb", "Pb", "Pb", "Pb", "Pb", "Pb", "Pb", "Pb", "Pb", "Pb"], "positions_angstrom": [[2.437, 4.178, 16.586], [8.388, 10.929, 16.654], [7.011, 4.062, 16.402], [4.037, 10.905, 16.477], [2.062, 6.649, 16.107], [8.02, 13.415, 16.056], [4.701, 6.103, 16.362], [10.678, 12.901, 16.396], [9.274, 2.182, 15.871], [6.209, 8.894, 15.925], [7.193, 6.493, 15.731], [4.13, 13.298, 15.72], [3.239, 1.514, 15.74], [9.221, 8.307, 15.603], [4.636, 3.66, 15.359], [10.642, 10.459, 15.458], [9.218, 5.192, 14.8], [6.147, 11.973, 14.775], [6.314, 1.818, 14.794], [3.236, 8.592, 14.777], [1.867, 3.301, 14.231], [7.781, 10.069, 14.254], [3.302, 5.535, 14.152], [9.264, 12.286, 14.166], [6.241, 4.841, 13.765], [3.185, 11.626, 13.789], [8.329, 0.511, 13.976], [5.261, 7.28, 13.982], [1.871, 0.829, 13.486], [7.805, 7.594, 13.481], [4.435, 0.4, 13.501], [10.376, 7.163, 13.468], [8.54, 2.842, 12.87], [5.472, 9.614, 12.869], [4.064, 2.842, 12.814], [10.017, 9.623, 12.85], [8.223, 5.32, 12.254], [5.151, 12.089, 12.25], [1.793, 4.904, 12.16], [7.743, 11.677, 12.17], [6.374, 0.834, 11.879], [3.307, 7.604, 11.862], [4.369, 5.165, 11.802], [10.322, 11.935, 11.813], [0.333, 0.165, 11.521], [6.282, 6.934, 11.524], [1.739, 2.387, 11.415], [7.69, 9.162, 11.418], [6.35, 3.892, 10.842], [3.286, 10.663, 10.842], [3.375, 0.508, 10.842], [9.325, 7.279, 10.842], [7.968, 1.991, 10.234], [4.904, 8.762, 10.234], [9.348, 4.232, 10.189], [6.285, 11.002, 10.189], [3.402, 3.558, 9.853], [9.352, 10.329, 9.853], [2.257, 5.976, 9.799], [8.206, 12.747, 9.799], [4.862, 6.239, 9.484], [10.812, 13.01, 9.484], [7.458, 5.858, 9.426], [4.394, 12.629, 9.426], [5.66, 1.546, 8.8], [2.596, 8.317, 8.8], [1.192, 1.57, 8.846], [7.142, 8.34, 8.846], [5.288, 3.977, 8.15], [11.238, 10.748, 8.15], [7.89, 3.589, 8.166], [4.826, 10.36, 8.166], [9.349, 6.296, 7.784], [6.286, 13.067, 7.784], [1.511, 3.932, 7.892], [7.461, 10.703, 7.892], [3.402, 5.69, 7.456], [9.351, 12.46, 7.456], [7.916, 1.095, 7.441], [4.852, 7.866, 7.441], [3.416, 2.54, 6.953], [9.366, 9.311, 6.953], [6.493, 5.912, 6.923], [3.429, 12.683, 6.923], [5.025, 0.689, 6.247], [1.961, 7.46, 6.247], [6.462, 2.793, 6.05], [3.398, 9.564, 6.05], [0.644, 2.32, 6.084], [6.594, 9.091, 6.084], [8.46, 4.557, 5.814], [5.396, 11.328, 5.814], [1.957, 4.899, 5.5], [7.907, 11.67, 5.5], [4.622, 4.437, 5.65], [10.571, 11.208, 5.65], [8.813, 8.37, 18.402], [15.319, 6.535, 18.793], [11.898, 5.848, 19.059], [10.519, 10.998, 18.809], [15.269, 10.45, 18.58], [12.696, 8.538, 17.852], [10.504, 15.168, 18.207], [16.958, 13.232, 18.834], [13.087, 12.799, 18.733], [11.946, 18.258, 18.181], [16.852, 17.018, 18.383], [14.0, 15.669, 18.618], [11.098, 6.522, 22.018], [7.935, 5.276, 21.764], [13.767, 4.165, 21.676], [11.841, 9.887, 21.693], [8.628, 8.706, 21.53], [14.407, 7.612, 21.914], [12.6, 13.242, 21.919], [9.345, 12.118, 21.876], [15.085, 10.93, 21.704], [13.342, 16.591, 21.634], [10.176, 15.506, 21.364], [15.902, 14.416, 21.914], [13.128, 6.134, 24.746], [9.882, 5.006, 24.746], [6.637, 3.877, 24.746], [13.849, 9.52, 24.746], [10.604, 8.391, 24.746], [7.359, 7.262, 24.746], [14.57, 12.905, 24.746], [11.326, 11.776, 24.746], [8.08, 10.648, 24.746], [15.292, 16.29, 24.746], [12.047, 15.162, 24.746], [8.802, 14.033, 24.746], [9.282, 6.886, 27.606], [15.05, 5.758, 27.606], [11.805, 4.629, 27.606], [10.003, 10.272, 27.606], [15.772, 9.143, 27.606], [12.527, 8.015, 27.606], [10.725, 13.657, 27.606], [16.493, 12.529, 27.606], [13.248, 11.4, 27.606], [11.446, 17.043, 27.606], [17.215, 15.914, 27.606], [13.97, 14.786, 27.606]]}, "work_of_adhesion_is_capped": "The calculated work to part is larger than the metal's own work of cohesion, so the work of adhesion is the latter. The work to part is the interface's, and a margin of under about 0.1 J/m² doesn't settle which would break first.", "notes_on_the_results": {"warnings": ["In every placing that PET-MAD tried, some atom left its layer, so this interface is not abrupt."]}, "run_times": ["search of a film's placings with PET-MAD (144 atoms): 164 s on 16 vCPUs (AMD EPYC).", "r²SCAN+rVV10 relaxation of a slab, 6 runs (48 to 144 atoms): 58 to 1,179 s each on 16 vCPUs (AMD EPYC, Intel Xeon)."]}